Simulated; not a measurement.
{"material": "Ni(111) on ScB₂(10−11) (aluminium diboride structure)", "family": "metal films on ceramics with which they would react", "design": {"metal": "Ni(111)", "substrate": "ScB2(10-11)"}, "interface": "Ni(111) on ScB₂(10−11) (aluminium diboride structure)", "metal_structure": "fcc", "model": "A clean film on a clean face, at 0 K. It is strained to a common cell with at least six of its atoms to a layer, and never to a smaller one or a multiple of that, even where the two lattices match, so it usually meets the face at many different sites. The work of adhesion is the work to part them, or twice the metal's surface energy if that is less. The contact angle follows from it by the Young–Dupré equation.", "method": "r²SCAN+rVV10 with PAW at 450 eV, in the DFT code. The learned potential PET-MAD searched for the face's reconstruction and the film's placing, and DFT relaxed the lowest that it found, with the ceramic's lower half held and the film's outer layers rigid. There is no dipole correction. Each material's crystal and surface energy, and an insulator's band edges, were calculated once beforehand, and aren't among this design's timed runs.", "check_against_measurements": {"summary": "This method failed its check. On 45 pairs that would react, changes in the work of adhesion were 1.3 J/m² from those of liquid drops, mostly read at second hand, where 0.45 was allowed and predicting none gives 0.94. Under half of the large changes had the right sign. The drops' works were divided by 0.78, for temperature. A real drop lies on the products of its reaction, while this film lies on the unreacted crystal. The angle was not scored, and the height and any barrier are unchecked.", "properties": {}}, "warnings": ["The pair was screened for reactions by a potential with no spin, which can miss this metal's."], "work_of_adhesion_J_per_m2": 4.04, "work_to_part_J_per_m2": 4.04, "work_to_part_before_sides_relax_J_per_m2": 4.7, "work_to_part_by_PET_MAD_J_per_m2": 4.06, "given_back_as_sides_relax_J_per_m2": {"film": 0.34, "ceramic": 0.32}, "contact_angle_degrees": 51, "metal_surface_energy_J_per_m2": 2.47, "ceramic_surface_energy_mean_of_both_faces_J_per_m2": 2.68, "first_layer_above_highest_ceramic_atom_angstrom": 1.69, "first_layer_to_nearest_ceramic_atom": {"Ni–B": {"least_angstrom": 2.02, "mean_angstrom": 2.27, "film_atoms": 13, "film_atoms_near_the_least": 9, "near_means_within_angstrom": 0.35}, "Ni–Sc": {"least_angstrom": 2.37, "mean_angstrom": 2.62, "film_atoms": 13, "film_atoms_near_the_least": 9, "near_means_within_angstrom": 0.35}}, "in_the_top_angstrom_of_a_cell_of_the_bare_face": "2 B and 1 Sc", "area_angstrom2": 69.8, "film_principal_strains": [0.0255, 0.0062], "angle_as_laid_between_film_shortest_in_plane_bond_and_face_shortest_repeat_degrees": 15.8, "k_mesh": [3, 3, 1], "crystals": ["ScB₂ is indexed in P6/mmm, with a = 3.139 Å, c = 3.518 Å, as DFT relaxed it. It started from the Crystallography Open Database's entry 1510831, which PET-MAD relaxed first."], "structure_relaxed_by_PET_MAD": {"cell_angstrom": [[-8.385, -2.96, 0.0], [6.805, -5.921, 0.0], [0.0, 0.0, 25.627]], "elements": ["B", "B", "B", "B", "B", "Sc", "Sc", "Sc", "Sc", "Sc", "B", "B", "B", "B", "B", "B", "B", "B", "B", "B", "Sc", "Sc", "Sc", "Sc", "Sc", "B", "B", "B", "B", "B", "B", "B", "B", "B", "B", "Sc", "Sc", "Sc", "Sc", "Sc", "B", "B", "B", "B", "B", "B", "B", "B", "B", "B", "Sc", "Sc", "Sc", "Sc", "Sc", "B", "B", "B", "B", "B", "Ni", "Ni", "Ni", "Ni", "Ni", "Ni", "Ni", "Ni", "Ni", "Ni", "Ni", "Ni", "Ni", "Ni", "Ni", "Ni", "Ni", "Ni", "Ni", "Ni", "Ni", "Ni", "Ni", "Ni", "Ni", "Ni", "Ni", "Ni", "Ni", "Ni", "Ni", "Ni", "Ni", "Ni", "Ni", "Ni", "Ni", "Ni", "Ni", "Ni", "Ni", "Ni", "Ni", "Ni", "Ni", "Ni", "Ni", "Ni", "Ni", "Ni", "Ni", "Ni"], "positions_angstrom": [[-1.901, -5.664, 5.5], [1.769, -2.703, 5.5], [-2.946, -2.703, 5.5], [-0.856, -8.624, 5.5], [2.814, -5.664, 5.5], [0.509, -4.813, 5.573], [-4.206, -4.813, 5.573], [-0.536, -1.853, 5.573], [1.554, -7.773, 5.573], [5.224, -4.813, 5.573], [-1.879, -3.991, 5.987], [-6.594, -3.991, 5.987], [3.881, -6.952, 5.987], [-0.834, -6.952, 5.987], [2.836, -3.991, 5.987], [-0.763, -3.598, 7.416], [-5.478, -3.598, 7.416], [4.997, -6.558, 7.416], [0.282, -6.558, 7.416], [3.952, -3.598, 7.416], [-2.11, -5.739, 7.844], [1.56, -2.778, 7.844], [-3.155, -2.778, 7.844], [-1.065, -8.699, 7.844], [2.605, -5.739, 7.844], [0.244, -4.908, 8.146], [-4.471, -4.908, 8.146], [-0.801, -1.948, 8.146], [-5.516, -1.948, 8.146], [4.959, -4.908, 8.146], [1.277, -4.546, 9.584], [-3.44, -4.542, 9.585], [0.228, -1.578, 9.595], [-4.485, -1.583, 9.6], [-2.397, -7.508, 9.591], [-1.084, -3.71, 9.947], [-5.812, -3.704, 9.96], [-2.148, -0.752, 9.986], [-0.052, -6.682, 9.974], [3.627, -3.72, 9.956], [-2.418, -5.844, 10.304], [1.26, -2.888, 10.308], [-3.458, -2.893, 10.338], [-1.389, -8.811, 10.336], [2.289, -5.849, 10.328], [-1.362, -5.468, 11.708], [2.333, -2.496, 11.695], [-2.383, -2.514, 11.758], [-0.349, -8.442, 11.829], [3.322, -5.485, 11.802], [1.003, -4.642, 12.07], [-3.701, -4.652, 12.079], [-0.046, -1.7, 12.094], [2.003, -7.607, 12.086], [-2.708, -7.588, 12.068], [-1.322, -3.842, 12.431], [-6.119, -3.859, 12.421], [4.305, -6.833, 12.511], [-0.401, -6.756, 12.498], [3.344, -3.789, 12.474], [2.374, -2.485, 13.802], [0.203, -3.725, 14.19], [2.751, -5.051, 13.965], [5.008, -6.079, 14.208], [0.326, -1.281, 14.41], [-1.627, -5.317, 13.827], [0.672, -6.314, 14.172], [2.88, -7.409, 14.328], [-1.937, -2.63, 13.887], [4.634, -3.545, 14.153], [-1.306, -7.756, 14.121], [-5.972, -2.913, 14.163], [-3.885, -4.029, 14.367], [1.848, -1.256, 16.171], [-0.289, -2.588, 16.22], [1.927, -3.732, 16.006], [4.137, -4.871, 16.136], [6.374, -5.947, 16.214], [-2.282, -3.97, 16.08], [-0.137, -5.106, 16.131], [2.088, -6.18, 16.166], [-2.44, -1.465, 16.18], [-4.405, -5.359, 16.192], [-2.175, -6.452, 16.059], [0.056, -7.595, 16.17], [-4.553, -2.779, 16.227], [1.018, -0.012, 18.125], [-1.038, -1.378, 18.125], [1.178, -2.516, 18.125], [3.393, -3.655, 18.125], [5.608, -4.794, 18.125], [-3.094, -2.744, 18.125], [-0.879, -3.883, 18.125], [1.336, -5.021, 18.125], [3.552, -6.16, 18.125], [-5.151, -4.11, 18.125], [-2.935, -5.249, 18.125], [-0.72, -6.388, 18.125], [1.496, -7.526, 18.125], [2.601, -2.44, 20.127], [0.545, -3.807, 20.127], [2.76, -4.945, 20.127], [4.976, -6.084, 20.127], [0.386, -1.302, 20.127], [-1.512, -5.173, 20.127], [0.704, -6.312, 20.127], [2.919, -7.45, 20.127], [-1.67, -2.668, 20.127], [4.817, -3.579, 20.127], [-1.352, -7.678, 20.127], [-5.942, -2.896, 20.127], [-3.727, -4.035, 20.127]]}, "structure_relaxed_by_DFT": {"cell_angstrom": [[-8.385, -2.96, 0.0], [6.805, -5.921, 0.0], [0.0, 0.0, 25.627]], "elements": ["B", "B", "B", "B", "B", "Sc", "Sc", "Sc", "Sc", "Sc", "B", "B", "B", "B", "B", "B", "B", "B", "B", "B", "Sc", "Sc", "Sc", "Sc", "Sc", "B", "B", "B", "B", "B", "B", "B", "B", "B", "B", "Sc", "Sc", "Sc", "Sc", "Sc", "B", "B", "B", "B", "B", "B", "B", "B", "B", "B", "Sc", "Sc", "Sc", "Sc", "Sc", "B", "B", "B", "B", "B", "Ni", "Ni", "Ni", "Ni", "Ni", "Ni", "Ni", "Ni", "Ni", "Ni", "Ni", "Ni", "Ni", "Ni", "Ni", "Ni", "Ni", "Ni", "Ni", "Ni", "Ni", "Ni", "Ni", "Ni", "Ni", "Ni", "Ni", "Ni", "Ni", "Ni", "Ni", "Ni", "Ni", "Ni", "Ni", "Ni", "Ni", "Ni", "Ni", "Ni", "Ni", "Ni", "Ni", "Ni", "Ni", "Ni", "Ni", "Ni", "Ni", "Ni", "Ni", "Ni"], "positions_angstrom": [[-1.901, -5.664, 5.5], [1.769, -2.703, 5.5], [-2.946, -2.703, 5.5], [-0.856, -8.624, 5.5], [2.814, -5.664, 5.5], [0.509, -4.813, 5.573], [-4.206, -4.813, 5.573], [-0.536, -1.853, 5.573], [1.554, -7.773, 5.573], [5.224, -4.813, 5.573], [-1.879, -3.991, 5.987], [-6.594, -3.991, 5.987], [3.881, -6.952, 5.987], [-0.834, -6.952, 5.987], [2.836, -3.991, 5.987], [-0.763, -3.598, 7.416], [-5.478, -3.598, 7.416], [4.997, -6.558, 7.416], [0.282, -6.558, 7.416], [3.952, -3.598, 7.416], [-2.11, -5.739, 7.844], [1.56, -2.778, 7.844], [-3.155, -2.778, 7.844], [-1.065, -8.699, 7.844], [2.605, -5.739, 7.844], [0.244, -4.908, 8.146], [-4.471, -4.908, 8.146], [-0.801, -1.948, 8.146], [-5.516, -1.948, 8.146], [4.959, -4.908, 8.146], [1.278, -4.547, 9.572], [-3.434, -4.545, 9.574], [0.231, -1.582, 9.585], [-4.485, -1.582, 9.588], [-2.398, -7.506, 9.581], [-1.078, -3.712, 9.929], [-5.797, -3.709, 9.936], [-2.137, -0.752, 9.954], [-0.045, -6.681, 9.951], [3.632, -3.72, 9.938], [-2.407, -5.84, 10.287], [1.271, -2.884, 10.293], [-3.451, -2.891, 10.314], [-1.375, -8.807, 10.316], [2.299, -5.843, 10.3], [-1.327, -5.459, 11.698], [2.368, -2.493, 11.681], [-2.341, -2.504, 11.73], [-0.302, -8.429, 11.771], [3.357, -5.471, 11.764], [1.036, -4.639, 12.059], [-3.664, -4.649, 12.068], [-0.018, -1.688, 12.088], [2.036, -7.597, 12.077], [-2.67, -7.584, 12.068], [-1.297, -3.825, 12.366], [-6.076, -3.848, 12.366], [4.346, -6.814, 12.435], [-0.364, -6.755, 12.45], [3.376, -3.785, 12.422], [2.421, -2.47, 13.843], [0.295, -3.726, 14.202], [2.757, -5.027, 14.01], [5.018, -6.104, 14.202], [0.364, -1.259, 14.388], [-1.608, -5.264, 13.874], [0.689, -6.322, 14.179], [2.939, -7.411, 14.306], [-1.856, -2.655, 13.958], [4.663, -3.539, 14.17], [-1.312, -7.709, 14.172], [-5.972, -2.892, 14.156], [-3.872, -3.992, 14.347], [1.836, -1.242, 16.189], [-0.296, -2.574, 16.213], [1.938, -3.731, 16.055], [4.159, -4.86, 16.157], [6.381, -5.967, 16.224], [-2.303, -3.97, 16.113], [-0.126, -5.095, 16.149], [2.107, -6.201, 16.171], [-2.45, -1.451, 16.206], [-4.403, -5.331, 16.193], [-2.167, -6.454, 16.099], [0.066, -7.586, 16.191], [-4.554, -2.773, 16.229], [1.011, -0.008, 18.148], [-1.046, -1.374, 18.148], [1.17, -2.513, 18.148], [3.385, -3.651, 18.148], [5.601, -4.79, 18.148], [-3.102, -2.74, 18.148], [-0.886, -3.879, 18.148], [1.329, -5.018, 18.148], [3.544, -6.156, 18.148], [-5.158, -4.107, 18.148], [-2.943, -5.245, 18.148], [-0.727, -6.384, 18.148], [1.488, -7.522, 18.148], [2.594, -2.437, 20.149], [0.538, -3.803, 20.149], [2.753, -4.942, 20.149], [4.968, -6.08, 20.149], [0.378, -1.298, 20.149], [-1.519, -5.169, 20.149], [0.696, -6.308, 20.149], [2.912, -7.447, 20.149], [-1.678, -2.664, 20.149], [4.809, -3.575, 20.149], [-1.36, -7.674, 20.149], [-5.95, -2.892, 20.149], [-3.734, -4.031, 20.149]]}, "notes_on_the_results": {"warnings": ["The ceramic's top, from which the height is taken, is at its highest B, and 0.21 Å above the bare face's. Of the atoms in its outer 1 Å, 5 of 10 B have risen by 0.13 to 0.21 Å and 1 of 5 Sc has sunk by 0.10 Å. The rest have kept their heights within 0.1 Å.", "By PET-MAD's energies of known phases, these two would react, by 0.20 eV an atom. This is their contact before any new phase has grown."]}, "run_times": ["search of a film's placings with PET-MAD (112 atoms): 83 s on 16 vCPUs (AMD EPYC).", "r²SCAN+rVV10 relaxation of a slab (112 atoms): 319 s on 60 vCPUs (Intel Xeon).", "r²SCAN+rVV10 relaxation of a slab, 4 runs (52 to 60 atoms): 32 to 819 s each on 16 vCPUs (AMD EPYC, Intel Xeon)."]}